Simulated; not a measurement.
{"formula": "CrP4O12", "space_group": "C2/c", "property": "band gap", "method": {"name": "HSE06, without phonons or spin–orbit coupling", "program": "dft", "known_error": "In our tests on 44 magnetic insulators of 3d metals, HSE06 missed the measured gap, mostly an edge of absorption, by 0.7 eV on average, and was usually too wide."}, "notes": ["Those differ slightly, which adds to the error of any difference between the runs, and can by itself fail a check.", "HSE06 can hold up moments and open a false gap in a compound that is really a metal, as many with one d electron or a mixed valence are.", "The remaining notes are on the crystal's structure and ground state.", "r²SCAN+U can choose the wrong magnetic order, or give one to a crystal that really has none."], "structure": {"cell": {"a": 9.275, "b": 13.602, "c": 7.417, "beta": 112.25}, "sites": [["Cr", "4e", 0, 0.1335, 0.25], ["P", "8f", 0.0565, 0.3349, 0.0975], ["P", "8f", 0.1364, 0.078, 0.6966], ["O", "4e", 0, 0.3909, 0.25], ["O", "4e", 0, 0.8753, 0.25], ["O", "8f", 0.059, 0.3435, 0.6005], ["O", "8f", 0.1208, 0.0316, 0.1856], ["O", "8f", 0.1122, 0.2326, 0.1805], ["O", "8f", 0.1438, 0.1269, 0.5188], ["O", "8f", 0.2131, 0.3939, 0.123]], "relaxed_in": "r²SCAN+U (U = 1 eV on Cr)", "starting_structure": "a calculated one from the Alexandria database"}, "values": {"band_gap_eV": 0.74, "gap_type": "direct", "valence_top_at": "Γ", "conduction_bottom_at": "Γ", "least_direct_gap_eV": 0.74, "sizes_of_the_largest_moments_within_atomic_spheres_μB": {"Cr": 1.92}}, "ground_state": {"method": "r²SCAN+U", "program": "dft", "energy_above_hull_meV_per_atom": 74, "band_gap_eV": 0.18, "magnetic_order": "ferromagnetic"}, "notes_on_the_results": {"notes": ["Both edges belong to the majority spin."]}, "run_times": {"this_property": ["HSE06 single point with band energies, 2 runs (34 atoms, 3×3×3 k-mesh, spin-polarised): 2.1 min (bands at 5 k-points) and 2.8 min (bands at 6 k-points) on 16 vCPUs (AMD EPYC).", "PBEsol+U single point, 6 runs (34 atoms, 8 k-points, spin-polarised): 18 to 31 s each on 4 vCPUs (AMD EPYC), summing to 2.5 min.", "PBEsol+U search for the lowest filling of the orbitals (34 atoms, 8 k-points, spin-polarised, light settings): 2.9 min on 4 vCPUs (AMD EPYC).", "HSE06 single point with band energies (34 atoms, 3×3×3 k-mesh, bands at 7 k-points, spin-polarised): 12 min on 32 vCPUs (AMD EPYC).", "Together these used 7.9 vCPU-hours."]}}